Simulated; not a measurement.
{"property": "capture of carriers at a defect's level", "host": "monoclinic HfO₂", "formula": "HfO2", "space_group": "P2_1/c", "defect": "Sn on a site of Hf next to Ta on a site of Hf", "symbol": "Sn_Hf–Ta_Hf", "level": "(+1/0)", "series": ["Capture at the levels of Sn_Hf–Ta_Hf in monoclinic HfO₂", "Capture at the (+1/0) level of Sn_Hf in monoclinic HfO₂, alone and with a neighbouring defect", "Capture at the (+1/0) level of Ta_Hf in monoclinic HfO₂, alone and with a neighbouring defect"], "method": "Every value is calculated by DFT, and not measured, in our plane-wave PAW DFT code. Each is under its method's name: the screened hybrid HSE06; DD-r²SCAN, which is r²SCAN with a share of 1/ε∞ = 0.22 of unscreened exact exchange; the middle-range hybrid HISS; or plain r²SCAN, whose gap is too narrow. The cell has 144 sites, on r²SCAN's lattice, with one mean-value k-point and smooth cutoffs centred on 510 eV (HSE06 and HISS) and 540 eV (DD-r²SCAN and r²SCAN). Each charge's start came from a search of many sites, shapes and spins in r²SCAN and HSE06, on an earlier build. HSE06 relaxed those starts. To find two states that a downhill path joins, one charge's structure is then given the other charge and relaxed. Each method relaxed both states at those spins, and followed each along the line through the minima, with closed shells kept unpolarised. Lower electronic states were searched for at both minima's structures, and not at the other points. The points take a looser SCF tolerance than the default, which moved a test's energy by under 0.2 meV. Where the carrier leaves its orbital on the defect, the difference of the two curves is extended as a straight line. Levels have Kumagai and Oba's correction (Phys. Rev. B 89, 195205), and count from that method's own band edges. The ions beyond the cell are added, as a second vibration that a point charge displaces, to the relaxation energies, Huang–Rhys factors, light, barriers and cross-sections. Cross-sections follow Alkauskas, Yan and Van de Walle (Phys. Rev. B 90, 075202), on each method's anharmonic curves. All take HSE06's electron–phonon coupling with the bands within 26 meV of the edge, uncorrected for the cell's charge, and a point charge's Sommerfeld factor at HSE06's harmonic mean mass. That analysis is by our own code. There is no spin–orbit coupling, dispersion term, vibrational entropy or narrowing of the gap by vibrations.", "lab_check": {"result": "This kind missed most of the marks that were set before it was compared with measurements. Only its levels passed. The figures are HSE06's, mostly for Si, Ge and GaN, and no gate oxide or silicon nitride was checked.", "levels": "Passed in HSE06 and DD-r²SCAN, and missed in the other two. 55 of 57 were found, and missed by 0.13 eV on average (10% of the gap), and by up to 0.67. DD-r²SCAN's missed by 0.13, HISS's by 0.18 and r²SCAN's by 0.28. Differences within a host missed by 0.14 eV, which is 90% of their mean size, though those over 0.2 eV had the right sign in 93% of pairs. The only three in oxides (Ga₂O₃ and ZnO) were all about 0.4 eV too shallow (34 to 71% of their depth). HSE06's gaps of GaN and AlN are 8% too narrow, and the other hybrids' 5 to 16% too wide. Oxides' gaps may be further off.", "relaxation_energies": "Missed. 20 were too large by 0.17 eV on average (53% of the measured mean), as an offset and not a factor, and the other hybrids' were larger still. In GaN about 0.07 eV of that comes from how the measured ones are defined. Changes within a host were good to 28%, and those over 0.1 eV had the right sign in 96% of pairs. Ten phonon energies were 37% too low, largely as they leave out the ions beyond the cell.", "light": "Missed. All 16 energies were too low, by 0.45 eV on average (17%; DD-r²SCAN's missed by 12% and HISS's by 11%) and by up to 1.3 in ZnO, though changes over 0.2 eV within a host all had the right sign. Ten widths in GaN were within 11% on average, but their order was unreliable.", "cross_sections": "Missed badly. 30 of 44 got a value. The 16 that release under three times their relaxation energy were off by a median factor of 10, and by up to 10⁵. The other 14 were off by a median factor of about 6,000, and by up to 10¹⁰ or more, nearly all too low, as were all 7 at attractive centres.", "barriers": "Missed. The cross-sections' own had a value for only 11, which missed by 0.02 eV on average, or as much as their size. Of the 16 classical barriers on the curves, 8 were under 0.1 eV, and the rest were 0.12 to 2.3 eV. So a high barrier or a small cross-section here doesn't show that the real capture is slow."}, "known_error": "A random sample, of 69 levels of 25 defects, was repeated in HSE06 in a cell about twice as large, at one k-point. In gaps over 2 eV the levels moved by 0.3% of the gap on average, the relaxation energies by 1.5% of their mean and the barriers by 5% of theirs. In narrower gaps those were 1.3%, 7% and 27%, the last mostly in a few cases. Cross-sections typically moved under twofold, but at worst by over 10⁵ (in Ge). By the later, fuller set of those repeats, about one in nine distances between the minima, and one in seven Huang–Rhys factors, moved by 10% or more. Searching 26 crossings in all coordinates changed their barriers by about 20% of their mean, and lowered 5 by over 0.1 eV. In a small cell, VASP's HSE06 repeated 172 sums of the two relaxation energies to 0.3% of their mean in the wider gaps, and to 0.5% in the narrower. In one more it ended in another electronic state, and was 55% higher. A barrier that rests on an extended curve is rough. Searching 61 defects again, with three times the random moves, found a lower state at 7 of their 183 stable charges (4%).", "definitions": "Q is the mass-weighted distance along the straight line from the higher charge's minimum (x = 0) to the lower's (x = 1). A charge's relaxation energy is its energy at the other's structure above its own minimum. Its phonon energy is from the cell's curvature along Q about that minimum, and its Huang–Rhys factor counts the phonons in its relaxation. A barrier on the curves is the least classical energy at which the two states meet, with the carrier at its band's edge. Tunnelling or a crossing off the line can make a real activation energy far lower, and a repulsive centre's field adds to it. Marcus's is (released − λ)²/4λ, for the mean relaxation energy λ, where the two are within twofold. A capture is inverted if it releases more than the final charge's relaxation energy. Light's energies are vertical ones, between the level and that band's edge. They're given where they lie in the gap and both charges keep the carrier on the defect, and don't show that it glows. A width is at half height, for a Gaussian. It takes one vibration along the line for all those in the cell, and so is narrower than they would give wherever soft and stiff ones both take part. A cross-section is for direct capture by many phonons alone, into one final structure, and is the coefficient over √(3kT/m), with the density-of-states mass. It leaves out capture through excited or hydrogen-like states, other vibrations, Auger capture and light, so a real one can be far larger. The carrier is taken to be in its band, though many oxides trap holes by themselves. A host's atom between the sites, with an empty site beside it, has sometimes just swung aside by about 1 Å, with its bonds whole. A small v is a vacancy.", "notes_with_values_in_HSE06_unless_they_name_another_method": ["In this host HSE06 traps a hole with no defect, about 0.11 eV from its band's edge. So a defect binds one only by as much as its level is deeper than that.", "Some of these results are doubtful; see the notes after them."], "band_gap_eV": {"HSE06": 5.72, "DD-r²SCAN": 6.58, "HISS": 6.58, "r²SCAN": 4.59}, "level_above_valence_band_eV": {"HSE06": 4.62, "DD-r²SCAN": 5.02, "HISS": 5.15, "r²SCAN": 3.77}, "distance_between_the_minima_u½Å": {"HSE06": 1.7, "DD-r²SCAN": 1.76, "HISS": 1.74, "r²SCAN": 1.83}, "longest_move_of_an_atom_Å": {"HSE06": 0.16, "DD-r²SCAN": 0.17, "HISS": 0.17, "r²SCAN": 0.2}, "part_of_each_relaxation_energy_from_ions_beyond_the_cell_eV": 0.28, "states": [{"charge": 1, "net_spin_μB": 0, "structure_in_HSE06": "One Sn lies on a 7-fold site of Hf, with 7 O at 2.01 to 2.52 Å. One Ta lies on a 7-fold site of Hf, with 7 O at 1.94 to 2.23 Å. Those two atoms are 3.50 Å apart.", "relaxation_energy_eV": {"HSE06": 0.88, "DD-r²SCAN": 0.95, "HISS": 0.99, "r²SCAN": 1.14}, "phonon_energy_meV": {"HSE06": 42, "DD-r²SCAN": 43, "HISS": 45, "r²SCAN": 50}, "Huang_Rhys_factor": {"HSE06": 17.0, "DD-r²SCAN": 19.0, "HISS": 19.0, "r²SCAN": 21.0}}, {"charge": 0, "net_spin_μB": 1, "structure_in_HSE06": "One Sn lies on a 7-fold site of Hf, with 7 O at 2.03 to 2.35 Å. One Ta lies on a 7-fold site of Hf, with 7 O at 2.01 to 2.22 Å. Those two atoms are 3.44 Å apart.", "relaxation_energy_eV": {"HSE06": 0.8, "DD-r²SCAN": 0.91, "HISS": 0.98, "r²SCAN": 0.71}, "phonon_energy_meV": {"HSE06": 40, "DD-r²SCAN": 42, "HISS": 44, "r²SCAN": 39}, "Huang_Rhys_factor": {"HSE06": 16.0, "DD-r²SCAN": 18.0, "HISS": 19.0, "r²SCAN": 14.0}}], "electron_capture": {"reaction": "Sn_Hf–Ta_Hf(+1) + e⁻ → Sn_Hf–Ta_Hf(0)", "centre": "attractive", "energy_released_eV": {"HSE06": 1.1, "DD-r²SCAN": 1.56, "HISS": 1.43, "r²SCAN": 0.82}, "barrier_rests_on_an_extended_curve_in": "HSE06, DD-r²SCAN, HISS and r²SCAN", "barrier_on_the_curves_eV": {"HSE06": 0.04, "HISS": 0.06, "r²SCAN": 0.01}, "Marcus's_barrier_eV": {"HSE06": 0.02, "DD-r²SCAN": 0.11, "HISS": 0.05, "r²SCAN": 0.0}, "emitted_light_eV": {"HSE06": 0.3, "DD-r²SCAN": 0.64, "HISS": 0.45, "r²SCAN": 0.11}, "its_width_at_0_K_eV": {"DD-r²SCAN": 0.51}, "absorbed_light_that_frees_the_carrier_eV": {"HSE06": 1.98, "DD-r²SCAN": 2.5, "HISS": 2.43, "r²SCAN": 1.96}, "doubts_on_the_cross_section": "A value over 2.7e-14 cm² passes what s-wave scattering allows at 300 K, so it only shows that the capture is very fast.", "direct_multiphonon_cross_section_at_300_K_cm²": {"HSE06": 8.2e-14, "DD-r²SCAN": 1.1e-14, "HISS": 4.8e-14, "r²SCAN": 1.9e-13}, "its_range_among_the_hybrids_in_decades": 0.9, "in_HSE06": {"coupling_eV_per_u½Å": 0.043, "coupling_taken_at": "Sn_Hf–Ta_Hf(0)", "Sommerfeld_factor_at_300_K": 10.0, "coefficient_at_300_K_cm³_per_s": 7.7e-07, "cross_section_cm²": {"150 K": 1.4e-13, "450 K": 6.1e-14}, "its_activation_energy_near_300_K_eV": -0.02}}, "hole_capture": {"reaction": "Sn_Hf–Ta_Hf(0) + h⁺ → Sn_Hf–Ta_Hf(+1)", "centre": "neutral", "energy_released_eV": {"HSE06": 4.62, "DD-r²SCAN": 5.02, "HISS": 5.15, "r²SCAN": 3.77}, "barrier_on_the_curves_eV": {"HSE06": "over 2.5", "DD-r²SCAN": "over 2.5", "HISS": "over 2.5"}, "Marcus's_barrier_eV": {"HSE06": "over 2.5", "DD-r²SCAN": "over 2.5", "HISS": "over 2.5", "r²SCAN": 2.18}, "emitted_light_eV": {"HSE06": 3.74, "DD-r²SCAN": 4.08, "HISS": 4.15, "r²SCAN": 2.62}, "its_width_at_0_K_eV": {"HSE06": 0.52, "DD-r²SCAN": 0.53, "HISS": 0.55, "r²SCAN": 0.6}, "absorbed_light_that_frees_the_carrier_eV": {"HSE06": 5.42, "DD-r²SCAN": 5.94, "HISS": 6.13, "r²SCAN": 4.47}, "doubts_on_the_cross_section": "In HSE06 the capture releases over three times its relaxation energy, where one vibration gives far too little, and other routes usually take over.", "direct_multiphonon_cross_section_at_300_K_cm²": {"HSE06": "under 1e-24", "DD-r²SCAN": "under 1e-24", "HISS": "under 1e-24", "r²SCAN": "under 1e-24"}, "in_HSE06": {"coupling_eV_per_u½Å": 0.0069, "coupling_taken_at": "Sn_Hf–Ta_Hf(+1)", "Sommerfeld_factor_at_300_K": 1.0}}, "agreement_between_methods": {"the_level_lies": {"in the gap's upper half": "HSE06, DD-r²SCAN, HISS and r²SCAN"}, "the_lower_barrier_on_the_curves_is": {"the electron's": "HSE06, DD-r²SCAN, HISS and r²SCAN"}, "the_electron's_capture_is": {"inverted": "HSE06, DD-r²SCAN, HISS and r²SCAN"}, "the_hole's_capture_is": {"inverted": "HSE06, DD-r²SCAN, HISS and r²SCAN"}, "range_of_λ_among_the_hybrids_as_percent_of_its_mean": 16}, "atoms_in_HSE06": {"orbital_that_takes_the_carrier": "By Löwdin's projections at x = 0.5 and one k-point, which can make like atoms differ, it has 63% on Ta1 (mostly d) and 6% on Sn1 (mostly s), and 3% on the half of the atoms that is furthest from the defect.", "bonds_and_near_distances_that_change_most_Å_from_+1_to_0": ["O3–Sn1 2.525 → 2.346", "O5–Hf2 2.323 → 2.221", "O5–Ta1 2.049 → 2.148", "O3–Ta1 2.009 → 2.103", "Hf1–O2 2.119 → 2.046", "O1–Ta1 1.938 → 2.009"], "columns": "atom | place at x = 0, in Å from the defect's middle | move to x = 1, in Å | moments at x = 0 and 1, in μB | Bader charges likewise", "nearest_atoms": ["Sn1 | -0.19 -1.09 1.35 | -0.03 0.02 -0.03 | 0.00 0.03 | 2.62 2.60", "Ta1 | 0.19 1.09 -1.35 | -0.01 0.01 0.04 | 0.00 0.68 | 3.11 2.70", "O1 | 1.35 -0.30 -2.03 | 0.01 -0.04 -0.04 | 0.00 0.02 | -1.31 -1.34", "O2 | 1.82 2.18 -1.05 | 0.04 0.07 0.02 | 0.00 0.03 | -1.32 -1.34", "O3 | -1.36 0.14 -0.51 | -0.01 -0.09 0.13 | 0.00 0.02 | -1.35 -1.37", "O4 | 1.53 -2.12 1.58 | -0.02 0.00 -0.01 | 0.00 0.00 | -1.34 -1.35", "O5 | -0.42 2.53 -2.68 | 0.02 0.07 -0.06 | 0.00 0.03 | -1.38 -1.40", "O6 | 0.87 0.45 0.49 | 0.03 -0.01 0.00 | 0.00 0.01 | -1.32 -1.32", "O7 | -0.90 -2.40 -0.10 | 0.01 -0.07 -0.01 | 0.00 0.01 | -1.37 -1.38", "O8 | 0.55 -0.36 3.17 | -0.01 0.00 -0.01 | 0.00 0.00 | -1.35 -1.35", "O9 | -1.75 0.04 2.18 | -0.03 0.02 0.06 | 0.00 0.01 | -1.39 -1.39", "O10 | -1.29 -2.59 2.49 | 0.00 0.00 -0.01 | 0.00 0.00 | -1.39 -1.39", "O11 | -0.89 0.10 -2.97 | -0.02 -0.01 0.01 | 0.00 0.02 | -1.38 -1.39", "O12 | -0.84 2.66 -0.15 | -0.01 0.01 0.02 | 0.00 0.02 | -1.39 -1.40", "Hf1 | 3.09 3.71 -1.78 | -0.01 0.00 0.00 | 0.00 0.01 | 2.78 2.77", "Hf2 | 0.65 4.16 -3.95 | -0.01 -0.01 0.00 | 0.00 0.01 | 2.77 2.77"]}, "curves_in_HSE06": {"columns": "x | Q in u½Å | the cell's energy in eV above its own minimum, of Sn_Hf–Ta_Hf(+1) | of Sn_Hf–Ta_Hf(0). Brackets mark a point that the curve leaves out, as one charge's electrons are changing their state there or before it, and a dash one that wasn't obtained.", "points": ["-1.95 | -3.32 | 2.615 | –", "-1.45 | -2.48 | 1.412 | –", "-0.97 | -1.65 | 0.610 | –", "-0.48 | -0.82 | 0.146 | (0.973)", "0.00 | 0.00 | 0.000 | 0.517", "0.25 | 0.43 | 0.038 | 0.302", "0.50 | 0.85 | 0.151 | 0.137", "0.75 | 1.28 | 0.336 | 0.035", "1.00 | 1.70 | 0.592 | 0.000", "1.50 | 2.56 | 1.317 | 0.145", "2.02 | 3.44 | 2.361 | 0.606", "2.54 | 4.32 | 3.727 | 1.410", "3.07 | 5.23 | 5.483 | 2.617"]}, "host_crystal": {"primitive_cell_Å": ["5.1136 0.0000 -0.0068", "0.0000 5.1816 0.0000", "-0.8647 0.0000 5.2237"], "supercell_matrix": [[-1, 2, -1], [1, 2, 1], [2, -1, -1]], "nearest_image_Å": 12.4, "means_over_directions_in_r²SCAN": {"optical_permittivity": 4.55, "static_permittivity": 17.6, "mean_longitudinal_optical_phonon_meV": 83}, "masses_of_one_band_and_valley_in_HSE06": {"electron": {"density_of_states": 1.6, "harmonic_mean": 1.3}, "hole": {"density_of_states": 3.1, "harmonic_mean": 2.7}}}, "notes_on_the_results": {"notes_with_values_in_HSE06_unless_they_name_another_method": ["This Sn_Hf–Ta_Hf(0) lies 0.05 eV above the lowest that was found at that charge. The level between the two charges' lowest states is at 4.56 eV from the valence band's edge.", "Sn_Hf–Ta_Hf(0) is never the lowest charge (a negative U), by at least 0.25 eV: +1 and -1 are equal at 4.31 eV from the valence band's edge.", "When the lowest Sn_Hf–Ta_Hf(0) was given a hole, it relaxed to a state 0.09 eV above the lowest Sn_Hf–Ta_Hf(+1)."]}, "run_times": ["HSE06 relaxation and search for lower electronic states in our DFT code, 4 runs (144 atoms): 29 to 49 s each on one H100.", "HSE06 in our DFT code: both charges' relaxations, the points of both curves, and the searches for lower electronic states (144 atoms): 252 s on one H100.", "HSE06 relaxation of the perfect supercell, and band edges in the primitive cell, in our DFT code (144 atoms): 19 s on one H200.", "HSE06 electron–phonon couplings with the band edges in our DFT code (144 atoms): 192 s on one H100.", "DD-r²SCAN in our DFT code: both charges' relaxations, the points of both curves, and the searches for lower electronic states (144 atoms): 307 s on one H100.", "DD-r²SCAN relaxation of the perfect supercell, and band edges in the primitive cell, in our DFT code (144 atoms): 17 s on one H200.", "HISS in our DFT code: both charges' relaxations, the points of both curves, and the searches for lower electronic states (144 atoms): 344 s on one H100.", "HISS relaxation of the perfect supercell, and band edges in the primitive cell, in our DFT code (144 atoms): 49 s on one H200.", "r²SCAN in our DFT code: both charges' relaxations, the points of both curves, and the searches for lower electronic states (144 atoms): 1,389 s on 32 vCPUs (AMD EPYC 9755).", "r²SCAN relaxation of the perfect supercell, and band edges in the primitive cell, in our DFT code (144 atoms): 20 s on 32 vCPUs (AMD EPYC)."]}